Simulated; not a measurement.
{"formula": "CoSi(BO3)2", "space_group": "R-3", "property": "electric field gradients and quadrupole couplings", "method": {"name": "r²SCAN+U (U = 2.3 eV on Co)", "program": "dft", "known_error": "In our tests on 74 crystals, none a known magnet or with a U, 83 quadrupole couplings lay typically 10% from the measured ones, but small ones can be far off, and in four salts with nearly degenerate d orbitals Fe's Mössbauer splittings were mostly 1.6 to 3 times too large."}, "notes": ["The gradients are for atoms at rest. Vzz is the tensor's principal value of largest size. A coupling is the size of eQVzz/h, for the isotope's tabulated quadrupole moment Q (Stone, IAEA, INDC(NDS)-0833, 2021).", "The gradients are those of the magnetic state, whose order, uneven filling of the orbitals or slight distortion can give a site a gradient or an asymmetry that the structure's symmetry forbids. Where it makes a site's atoms differ, the largest is given. An NQR line leaves out the hyperfine field of that order, which would split it.", "The remaining notes are on the crystal's structure and ground state.", "In our tests on oxides, the gap in r²SCAN with a U missed measured ones by 0.5 eV on average, and was about as often too wide as too narrow.", "r²SCAN+U can choose the wrong magnetic order, or give one to a crystal that really has none."], "caution": "The crystal's structure or ground state is in some doubt; see the notes after the results.", "values": {"sites": {"Co": {"Vzz_1e21_V_per_m2": 9.66, "asymmetry": 0.0, "isotope": "59Co", "quadrupole_coupling_size_MHz": 98.1, "highest_NQR_line_MHz": 21.0}, "Si": {"Vzz_1e21_V_per_m2": -0.065, "asymmetry": 0.0}, "B": {"Vzz_1e21_V_per_m2": 2.91, "asymmetry": 0.0, "Vzz_axis": "along c", "isotope": "11B", "quadrupole_coupling_size_MHz": 2.86, "highest_NQR_line_MHz": 1.43}, "O": {"Vzz_1e21_V_per_m2": -8.83, "asymmetry": 0.71, "isotope": "17O", "quadrupole_coupling_size_MHz": 5.47, "highest_NQR_line_MHz": 1.52}}}, "structure": {"cell": {"a": 4.502, "c": 14.082}, "sites": [["Co", "3a", 0, 0, 0], ["Si", "3b", 0, 0, 0.5], ["B", "6c", 0, 0, 0.2392], ["O", "18f", 0.0378, 0.3226, 0.241]], "relaxed_in": "r²SCAN+U (U = 2.3 eV on Co)", "starting_structure": "a guess, made by putting other elements into a structure that a learned potential had relaxed, and scaling its cell"}, "ground_state": {"method": "r²SCAN+U", "program": "dft", "energy_above_hull_meV_per_atom": 75, "magnetic_order": "ferromagnetic", "kind_of_order_is_decided_in_this_method": false}, "notes_on_the_results": {"notes": ["By Löwdin's projections, B's p orbital along the axis of Vzz holds 0.48 electrons, and the two across it 0.64 each on average. These counts move charge from anions to cations, so they compare only between sites with like neighbours, and to about 0.03 electron. In our tests an imbalance of under 0.2 electron followed the gradient poorly.", "The remaining notes are on the crystal's structure and ground state.", "The magnetic order is undecided, since the lowest states are too close to rank with confidence.", "The gap depends on the order: in r²SCAN+U and on the same k-points, another state, with opposed spins and no net moment, has a gap that is 0.06 eV wider.", "The electrons with a U may settle in several states, and this is the lowest that a search found in this cell."]}, "run_times": {"this_property": ["r²SCAN+U single point with electric field gradients (10 atoms, 8×8×8 k-mesh, spin-polarised): 30 s on 4 vCPUs (AMD EPYC).", "r²SCAN+U single point (10 atoms, 8×8×8 k-mesh, spin-polarised): 40 s on 4 vCPUs (AMD EPYC).", "Together these used 4.7 vCPU-minutes."]}}